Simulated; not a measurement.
{"formula": "Li3In(AsO4)2", "space_group": "C2/m", "property": "relaxed structure and formation energy", "method": {"name": "r²SCAN", "program": "dft", "known_error": "On oxides and halides in our tests, it missed measured formation enthalpies by 0.07 eV per atom and volumes by 1% on average. Its competing phases and elements may have used any of our builds. Put on one zero, their energies agreed within 0.13 meV per atom in nine of ten, but about one magnetic run in fifty ended in another state."}, "notes": ["A learned potential took the relaxation's first steps, and DFT finished it. No distortion of lower symmetry was looked for, except any that an order of spins or orbitals brings, so the crystal may be unstable against one.", "The hull is built from a list of measured and predicted phases of these elements, in the same method. Most of those were relaxed by a learned potential and then loosely by DFT, which in a few left the potential's cell as it was.", "A label such as Li1 counts that element's sites, in the structure's order.", "The formation energy is relative to bcc Li, tetragonal In, black As (not its usual form) and O₂ molecules.", "Our list of phases has no other structure of this formula, so none was compared.", "The gap in r²SCAN is typically 20 to 30% too narrow, by our tests."], "values": {"formation_energy_eV_per_atom": -1.853, "energy_above_hull_meV_per_atom": 25, "cohesive_energy_eV_per_atom": 4.4, "band_gap_eV": 3.33, "gap_is_direct": true, "least_direct_gap_eV": 3.33, "density_g_per_cm3": 4.44, "volume_Å3_per_atom": 11.03, "magnetic_order": "none", "dimensions_of_bonding": 3, "is_polar": false, "nearest_neighbours_Å": {"As–O": 1.65, "Li–O": 1.91, "In–O": 2.15}, "neighbours": {"Li1": "6 O (2 at 2.07 and 4 at 2.22 Å) [LiO₆ octahedron]", "Li2": "4 O (1 at 1.91, 1 at 1.96 and 2 at 2.08 Å) [LiO₄, with angles of 79, 103, 115 and 131°]", "In": "6 O (2 at 2.15 and 4 at 2.18 Å) [InO₆ octahedron, angles 87 to 93°]", "As": "4 O (1 at 1.65, 1 at 1.70 and 2 at 1.72 Å) [AsO₄ tetrahedron, angles 100 to 112°]", "O1": "1 As at 1.65 Å and 2 Li at 1.91 and 2.07 Å", "O2": "1 As at 1.70 Å, 1 Li at 1.96 Å and 1 In at 2.15 Å", "O3": "1 As at 1.72 Å, 2 Li at 2.08 and 2.22 Å and 1 In at 2.18 Å"}, "shortest_distances_of_other_pairs_Å": {"Li–In": 3.14, "Li–Li": 3.23}, "lowest_mixture_of_other_formulas": [{"formula": "Li3AsO4", "space_group": "Pmn2_1", "share_of_atoms": 0.571, "formation_energy_eV_per_atom": -2.087, "structure_is_from": "the Materials Project"}, {"formula": "InAsO4", "space_group": "Pbcn", "share_of_atoms": 0.429, "formation_energy_eV_per_atom": -1.599, "structure_is_from": "our own calculations"}], "energy_above_that_mixture_meV_per_atom": 25}, "structure": {"cell": {"a": 8.644, "b": 5.695, "c": 6.276, "beta": 90.17}, "sites": [["Li", "2a", 0, 0, 0], ["Li", "4i", 0.3363, 0, 0.225], ["In", "2c", 0, 0, 0.5], ["As", "4i", 0.3517, 0, 0.7425], ["O", "4i", 0.2372, 0, 0.9525], ["O", "4i", 0.2483, 0, 0.5126], ["O", "8j", 0.0211, 0.2682, 0.2548]], "relaxed_in": "r²SCAN", "before_relaxation": {"source": "a calculated one, made by putting other elements into a structure from the Materials Project or the Crystallography Open Database and relaxing it with the learned potential PET-OMat", "space_group": "C2/m", "cell": {"a": 8.785, "b": 5.773, "c": 6.37, "beta": 90.24}, "sites": [["Li", "2a", 0, 0, 0], ["Li", "4i", 0.3375, 0, 0.2238], ["In", "2c", 0, 0, 0.5], ["As", "4i", 0.3515, 0, 0.741], ["O", "4i", 0.2377, 0, 0.9527], ["O", "4i", 0.2478, 0, 0.5096], ["O", "8j", 0.0199, 0.2678, 0.2542]]}}, "notes_on_the_results": {"notes": ["Through its 6 O, Li1 shares edges with 2 In, and corners with 6 Li (Li–O–Li 108°) and 6 As. Through its 4 O, Li2 shares an edge with 1 As, and corners with 3 Li (Li–O–Li 108°), 3 In and 2 As. Through its 6 O, In shares edges with 2 Li, and corners with 6 Li and 6 As. Through its 4 O, As shares an edge with 1 Li, and corners with 5 Li and 3 In.", "No moments survive from a start with parallel spins.", "The band gap is direct, at Γ."]}, "run_times": {"relaxation_and_ground_state": ["The learned potential PET-MAD, first guess at the structure, which DFT may not use (14 atoms): 16 s on 4 vCPUs (Intel Xeon).", "r²SCAN single point, 2 runs (14 atoms): 10 s (60 k-points, spin-polarised) and 21 s (240 k-points) on 4 vCPUs (Intel Xeon).", "r²SCAN relaxation (14 atoms, 60 k-points, 6 steps): 12 s on 4 vCPUs (Intel Xeon).", "r²SCAN single point with band energies (14 atoms, 60 k-points, bands at 130 k-points): 5 s on 16 vCPUs (Intel Xeon).", "r²SCAN single point with band energies (14 atoms, 60 k-points, bands at 15 k-points): 11 s on 4 vCPUs (Intel Xeon).", "Together these used 6.0 vCPU-minutes."]}}